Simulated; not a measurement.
{"material": "amorphous Ge₃₀As₂₁Se₄₉", "nominal_atomic_percent": {"As": 21.0, "Ge": 30.0, "Se": 49.0}, "how_its_cells_were_made": "A learned potential (a NEP) cooled 6 melts of about 100 atoms (starting temperature 1200 K) at 0.7 K/ps, under 0.3 GPa, and another, PET-MAD, annealed them. VASP, in r²SCAN+rVV10 without spin, then relaxed each glass's atoms and volume at 0 K. The melts were cooled under a load, which was chosen to bring six trial glasses near their measured densities. So fast a quench leaves more disorder than a real glass has, and the composition may really crystallise or unmix.", "cell": "Number 1 of 6. One cell's values scatter about the glass's.", "atoms_in_the_cell": {"As": 20, "Ge": 29, "Se": 47}, "structure": {"method": "A learned potential's quench, last relaxed in r²SCAN+rVV10 by our DFT code.", "cubic_cell_side_angstrom": 13.78, "positions_angstrom": {"As": [[5.11, 5.54, 4.54], [9.69, 6.85, 0.03], [7.31, 7.5, 9.35], [5.67, 7.75, 5.54], [5.19, 8.64, 3.34], [3.81, 1.32, 6.21], [2.45, 10.2, 2.94], [5.13, 8.7, 9.42], [8.48, 9.03, 10.85], [9.09, 10.4, 8.89], [4.78, 8.15, 11.85], [3.85, 11.98, 4.05], [0.72, 11.09, 1.4], [6.53, 4.33, 6.15], [1.33, 9.72, 5.09], [12.45, 0.7, 0.92], [8.26, 4.35, 9.88], [3.28, 10.83, 6.17], [1.11, 11.96, 6.14], [6.09, 11.01, 3.62]], "Ge": [[6.56, 2.98, 13.23], [12.86, 5.28, 6.64], [3.02, 4.72, 5.76], [0.9, 13.51, 1.45], [8.83, 0.39, 0.35], [2.05, 13.7, 11.82], [13.51, 2.36, 3.52], [12.25, 0.56, 12.22], [6.5, 12.8, 7.51], [12.73, 5.99, 4.01], [1.82, 7.59, 9.02], [12.54, 2.14, 10.08], [10.72, 9.23, 5.09], [11.2, 2.11, 6.49], [0.15, 5.76, 1.08], [12.89, 8.28, 10.8], [1.87, 3.8, 3.73], [3.45, 4.41, 0.54], [11.41, 8.42, 1.04], [8.89, 2.05, 3.54], [2.88, 10.73, 13.0], [6.22, 6.75, 1.63], [8.54, 4.15, 4.79], [8.07, 7.7, 4.92], [12.37, 10.42, 8.15], [10.47, 7.61, 11.48], [11.37, 12.28, 1.38], [6.16, 1.95, 5.71], [12.45, 4.64, 9.35]], "Se": [[11.09, 11.32, 9.93], [6.51, 0.6, 13.75], [13.75, 12.53, 11.7], [12.69, 11.58, 3.16], [13.59, 7.88, 0.11], [10.92, 1.03, 8.58], [10.5, 5.19, 10.85], [6.73, 1.07, 3.56], [5.2, 9.99, 13.39], [9.97, 13.46, 12.14], [0.83, 11.1, 8.37], [4.05, 6.55, 9.15], [9.76, 7.69, 6.62], [1.37, 6.22, 3.13], [8.92, 9.52, 3.58], [3.87, 3.17, 2.51], [6.98, 11.05, 5.94], [1.18, 4.05, 13.65], [6.9, 5.84, 11.07], [3.9, 6.72, 0.77], [10.6, 0.75, 4.64], [1.44, 6.3, 6.63], [0.27, 6.0, 10.61], [3.56, 3.3, 7.6], [7.9, 2.49, 11.29], [4.43, 3.49, 12.36], [7.71, 8.17, 0.25], [13.49, 2.82, 6.1], [8.87, 6.03, 3.39], [7.27, 11.88, 9.58], [4.23, 13.49, 7.93], [11.33, 11.24, 6.16], [2.15, 1.94, 10.58], [11.09, 10.47, 13.61], [2.72, 0.6, 0.23], [12.42, 8.42, 3.49], [11.91, 4.93, 1.94], [9.1, 12.57, 2.07], [7.2, 4.44, 1.25], [10.0, 4.14, 6.68], [7.66, 1.08, 7.32], [2.41, 8.59, 11.73], [9.61, 2.46, 1.28], [0.63, 1.18, 8.98], [3.56, 12.11, 11.05], [12.3, 8.08, 8.32], [1.36, 0.48, 3.67]]}}, "density": {"method": "The volume that VASP's r²SCAN+rVV10 gave after the learned potential's quench.", "known_error": "It was about 4% under the measured density in 32 chalcogenide glasses and films.", "g_per_cm3": 4.64}, "thermal_conductivity": {"method": "Calculated by the harmonic theory of Allen and Feldman, in r²SCAN+rVV10 without spin, by our plane-wave PAW DFT code. That relaxed the cell's atoms again at its volume, to 0.003 eV/Å, and found its force constants by perturbation theory, at 300 eV and Γ. They were interpolated to 4×4×4 wavevectors, with the long-ranged forces of the Born charges. A mode's diffusivity sums its couplings to the others by the heat flux, and we gave that sum's delta function a Gaussian's standard deviation of 0.43 meV, which is four spacings of the lower half of the modes. The modes have Bose–Einstein statistics, and the structure is frozen at every temperature. Anharmonicity, the long free paths of sound waves, any electrons' heat and a film's interfaces are left out.", "known_error": "It usually reads low, and it failed its check on changes. For about 35 chalcogenide glasses and films at room temperature, it gave a median of about 0.75 of the measured value, and 0.6 to 1.15 for eight in ten. Most bulk selenides read about 0.7, as did Ge₂Sb₂Te₅, the best-measured film, while one laboratory's films and two Te-rich glasses mostly read high. It followed the changes among bulk Ge–Ga–Se glasses, but among like tellurides it did worse than assuming none. Other temperatures are unchecked, and many such glasses soften or crystallise below 600 K.", "at_300_k_w_per_m_k": 0.185, "along_x_y_and_z_at_300_k_w_per_m_k": [0.218, 0.181, 0.156], "by_temperature_w_per_m_k": {"100 K": 0.163, "150 K": 0.176, "200 K": 0.181, "250 K": 0.184, "300 K": 0.185, "400 K": 0.187, "500 K": 0.187, "600 K": 0.188}}, "dielectric_response": {"method": "Perturbation theory in r²SCAN+rVV10 by our DFT code, on one shifted k-point, with the ions' part from the harmonic modes at Γ. One soft mode can dominate that part in a cell.", "known_error": "These weren't checked against measurements, and defect levels in a quenched cell's gap can inflate them. In 99 chalcogenide cells the electronic constant was a median 6% above that of a method in VASP, and the static one 9%. In this cell, the program warned that the k-points may be too few for this response.", "electronic_dielectric_constant": 10.5, "static_dielectric_constant": 16.4, "mean_born_charges_e": {"As": 0.43, "Ge": 2.24, "Se": -1.56}}, "run_times": ["r²SCAN+rVV10 relaxation, perturbation theory with a field and Allen–Feldman sums in our DFT code (96 atoms): 651 s on 16 vCPUs (AMD EPYC)."]}